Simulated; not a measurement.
{"formula": "Sr2Pd2Ag", "space_group": "Immm", "property": "Bader charges", "method": {"name": "r²SCAN, with Bader's analysis of the density", "program": "our DFT code", "known_error": "In our tests on over 100 crystals, our DFT code's and VASP's mean charges of an element differed by 0.01 e in the median, and by about 0.3 e at most, in perchlorates, where our DFT code's match a calculation with all the electrons."}, "notes": ["A Bader charge is not an oxidation state: in a salt it's usually smaller, and in an alloy it also counts how the atoms share the space.", "Our own script averages the atoms' charges, and gives any maximum of the density on a bond between two like atoms of a non-metal or metalloid to those atoms.", "Electrons between the atoms, as in an electride, count as an atom's unless the density has a maximum there."], "structure": {"cell": {"a": 4.642, "b": 5.855, "c": 8.981}, "sites": [["Sr", "4i", 0, 0, 0.2999], ["Pd", "4g", 0, 0.263, 0], ["Ag", "2b", 0, 0.5, 0.5]], "relaxed_in": "r²SCAN", "starting_structure": "a calculated one from the Alexandria database"}, "values": {"mean_charges_e": {"Sr": 1.32, "Pd": -1.03, "Ag": -0.59}, "mean_basin_volumes_Å3": {"Sr": 19.9, "Pd": 27.5, "Ag": 27.1}}, "ground_state": {"method": "r²SCAN", "program": "our DFT code", "energy_above_hull_meV_per_atom": 0, "magnetic_order": "none"}, "run_times": {"this_property": ["Our DFT code, r²SCAN single point with Bader charges (5 atoms, 756 k-points): 17 s on 4 vCPUs (AMD EPYC)."]}}